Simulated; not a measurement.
{"material": "amorphous SiO₂/largely crystalline HfO₂ with an oxide layer of 75% Ga and 25% Ge", "family": "dipole layers between amorphous silica and largely crystalline hafnia", "design": {"dopant": "Ge", "codopant": "Ga", "share": 75}, "added_cations_1e14_per_cm2": {"Ga": 5.44, "Ge": 1.81}, "method": "Learned potentials made this structure. NEP89 quenched the two films, and PET-MAD relaxed them, and then, with every mass set to 25 u, melted the middle of the stack at 5000 K, held it at 3200 K for 4.5 ps, cooled it to 1400 K in 9 ps and then to 100 K, and relaxed it. r²SCAN at 500 eV (PAW, Γ point, dipole correction) then relaxed it for up to 12 steps, towards 0.12 eV/Å. Atoms tagged 0 stayed where the potentials put them, and those tagged 2 moved as one body. The undoped stacks' and crystalline oxides' values were calculated beforehand in the DFT code, with the same PAW files. A threshold shift is the vacuum step of a blank, which is the same stack with a layer of HfO₂, less this stack's.", "check_against_measurements": "This method missed its check: for six elements, differences between mean shifts were 0.32 V off, where 0.25 was allowed and predicting no change gives 0.44. That supports a large change's direction, and not its size. The other quantities are unchecked. No measured shift was compared for Ga. No measured shift was compared for Ge.", "limits": "There is no silicon channel, gate metal or fixed charge, and the layer was put at the interface by hand. The potentials have no explicit long-range electrostatics. PET-MAD's energies favour large dipoles more than r²SCAN's do, so it probably exaggerates differences between layers. The slab's free faces can set its gap. The melt's height is fixed by an assumed volume for each oxide, which the added thickness mostly repeats.", "note": "This is one small glass. Its step scatters from glass to glass by 0.6 to 1.2 V, depending on the layer, so only the mean of many is a prediction. A state's shares are as the DFT code divides it among the atoms, and another division would give other shares.", "zero_of_the_shifts": "The blank only adds HfO₂ to HfO₂, which should shift nothing, yet its vacuum step lies 0.26 ± 0.05 V from that of the stack with no layer, for an unknown cause. So the zero of these shifts is unsure by about that much, and those from the blank were mostly more negative than the measured ones.", "threshold_shift_of_all_cells_V": {"mean": 0.175, "standard_error": 0.072, "cells": 128, "mean_from_the_stack_with_no_layer": 0.44}, "r2SCAN": {"vacuum_step_hafnia_less_silica_eV": -0.874, "slab_gap_eV": 3.884, "highest_filled_state_shares": {"O": 0.94, "Si": 0.06, "Hf": 0.0, "Ga": 0.0, "Ge": 0.0}, "lowest_empty_state_shares": {"O": 0.57, "Si": 0.09, "Hf": 0.04, "Ga": 0.24, "Ge": 0.06}, "threshold_shift_V": -0.508, "largest_force_left_eV_per_angstrom": 0.116, "dopants": {"Ga": {"effective_coordination_number": 4.11, "oxygen_bond_angstrom": 1.883, "share_of_its_oxygens_on_Si": 0.36, "share_of_its_oxygens_on_Hf": 0.59}, "Ge": {"effective_coordination_number": 3.98, "oxygen_bond_angstrom": 1.769, "share_of_its_oxygens_on_Si": 0.25, "share_of_its_oxygens_on_Hf": 0.5}}, "Si_O_Si_bridges": 41, "oxygens_on_one_Si": 12, "O_O_bonds": 0}, "structure_from_the_learned_potentials": {"cell_angstrom": [10.5, 10.5, 29.0], "elements": "O O O O O O O O Si O Si O O O Si O Si O O Si O Si O O Si Si Si O O O Si O O O Si O Si O O O Si O O O O O O O O Si Si Si Si O Si O O O O Si O O Si O Si O Si O O O Si Si Hf O O Hf Hf O O O O Hf O O O O O Hf O Hf O O O O Hf O O Hf O Hf O Hf O O O O O O Hf O O O O Hf Hf Hf O Hf O O Hf O O O Hf O Hf O O O Hf Hf O O Hf O Hf O O O Hf O Hf O O O Ga O O O Ge O O Ga Ga O O O O Ga Ga O O Ge Ga", "tags": "001010101101101100101000000111100101010101101000101000101111001110101011212122221212212111121121211212122211222212112122112122122122112111121211111111111111111111111", "positions_angstrom": [[5.346, 7.885, 5.652], [6.791, 5.822, 6.053], [7.316, 1.012, 12.951], [0.037, 2.566, 6.868], [7.284, 5.272, 9.944], [3.437, 4.273, 8.287], [6.628, 6.452, 12.006], [1.665, 0.792, 5.9], [4.272, 9.308, 11.558], [7.239, 1.961, 10.462], [1.586, 2.216, 6.662], [8.99, 7.015, 11.06], [0.389, 8.197, 12.404], [2.336, 8.826, 7.399], [8.255, 1.392, 9.32], [1.699, 3.413, 10.044], [7.77, 0.373, 6.501], [4.191, 5.452, 6.029], [7.467, 3.789, 12.495], [1.474, 7.513, 7.875], [5.306, 2.379, 12.278], [8.383, 5.905, 6.322], [7.542, 0.557, 8.097], [5.347, 9.317, 7.849], [9.937, 8.491, 6.112], [5.214, 8.133, 8.964], [2.143, 9.734, 6.038], [0.87, 5.357, 11.737], [5.519, 9.38, 12.577], [4.25, 8.341, 10.24], [1.226, 1.478, 12.141], [5.153, 6.782, 8.048], [8.458, 3.424, 8.188], [4.189, 0.281, 10.937], [2.932, 2.97, 9.102], [8.114, 9.077, 12.454], [5.375, 6.476, 6.451], [2.837, 9.615, 15.104], [8.534, 5.994, 7.948], [2.891, 8.971, 12.36], [9.028, 3.075, 6.69], [1.231, 0.368, 13.558], [9.806, 4.484, 9.971], [8.937, 9.77, 6.202], [9.473, 8.317, 14.946], [9.098, 7.178, 5.576], [3.725, 9.862, 5.597], [1.899, 6.135, 7.096], [9.749, 1.283, 9.575], [8.52, 4.809, 9.058], [6.962, 9.901, 13.187], [2.922, 4.879, 6.856], [5.168, 9.394, 6.22], [10.449, 7.977, 7.567], [2.022, 0.505, 15.136], [0.84, 8.941, 5.334], [6.69, 7.918, 9.74], [0.214, 2.72, 12.007], [1.045, 0.113, 11.263], [0.512, 4.0, 10.958], [6.382, 10.398, 5.787], [2.355, 1.893, 8.049], [1.373, 9.48, 12.4], [4.185, 2.561, 9.976], [6.914, 2.317, 12.051], [8.192, 1.866, 5.993], [4.116, 1.812, 11.389], [2.261, 3.598, 6.065], [1.454, 7.275, 9.486], [8.988, 4.465, 5.838], [6.96, 5.269, 13.087], [7.408, 6.774, 10.632], [3.942, 2.4, 23.241], [3.383, 6.919, 15.503], [2.653, 4.153, 23.611], [5.951, 7.611, 18.0], [1.276, 4.152, 22.142], [0.154, 9.402, 21.845], [7.934, 5.895, 21.651], [7.928, 9.397, 21.65], [6.582, 1.058, 20.039], [3.938, 9.4, 23.242], [7.006, 5.564, 17.964], [5.407, 5.901, 21.844], [5.092, 7.65, 23.662], [6.764, 4.139, 20.021], [2.68, 9.4, 21.659], [5.418, 4.173, 18.336], [6.222, 6.773, 16.022], [0.302, 4.16, 18.409], [7.885, 3.801, 15.741], [7.898, 7.649, 23.603], [9.129, 0.586, 19.594], [4.013, 0.48, 19.495], [1.275, 7.653, 22.143], [1.62, 7.703, 20.064], [2.647, 0.65, 23.613], [2.944, 9.277, 19.56], [4.53, 6.025, 18.13], [3.944, 5.9, 23.239], [10.177, 9.264, 18.227], [6.527, 4.152, 22.136], [5.86, 1.294, 16.1], [10.339, 7.653, 23.666], [5.094, 4.151, 23.664], [2.65, 7.653, 23.615], [0.901, 0.521, 16.241], [1.539, 4.088, 20.044], [9.187, 9.4, 23.234], [2.684, 5.904, 21.658], [0.156, 2.402, 21.845], [5.403, 9.402, 21.846], [3.989, 4.14, 19.74], [9.189, 2.401, 23.235], [0.126, 0.812, 18.068], [5.635, 0.708, 18.296], [5.09, 0.651, 23.666], [2.832, 2.355, 19.498], [7.897, 0.653, 23.599], [10.337, 0.651, 23.663], [8.047, 5.719, 16.132], [8.01, 8.032, 17.166], [7.9, 4.153, 23.612], [6.96, 7.471, 19.876], [6.52, 0.652, 22.134], [7.931, 2.409, 21.651], [8.466, 9.131, 19.452], [0.159, 5.903, 21.85], [10.341, 4.15, 23.665], [4.753, 4.174, 16.283], [1.274, 0.652, 22.141], [9.188, 5.899, 23.237], [9.504, 2.523, 17.918], [9.517, 7.333, 19.623], [6.523, 7.652, 22.133], [1.468, 0.622, 19.793], [3.042, 6.015, 19.554], [8.609, 0.428, 16.513], [1.481, 5.934, 18.204], [2.682, 2.398, 21.659], [8.242, 5.776, 19.561], [5.404, 2.402, 21.846], [8.162, 2.396, 19.593], [9.391, 4.131, 19.871], [4.211, 7.812, 19.711], [6.858, 2.494, 18.016], [4.822, 5.794, 15.351], [6.953, 9.556, 14.775], [8.234, 6.031, 13.923], [2.147, 8.592, 17.7], [3.274, 8.436, 16.317], [9.506, 5.541, 17.527], [5.598, 5.063, 13.878], [7.611, 2.07, 16.288], [9.041, 7.731, 13.218], [2.727, 2.042, 12.184], [6.722, 9.553, 18.503], [2.96, 1.802, 15.075], [1.515, 2.54, 17.999], [0.538, 7.591, 18.471], [0.369, 6.898, 10.888], [4.655, 9.076, 17.23], [4.251, 2.361, 17.944], [8.308, 9.26, 15.885], [4.39, 2.409, 15.982]]}, "structure_after_r2SCAN": {"cell_angstrom": [10.5, 10.5, 29.0], "elements": "O O O O O O O O Si O Si O O O Si O Si O O Si O Si O O Si Si Si O O O Si O O O Si O Si O O O Si O O O O O O O O Si Si Si Si O Si O O O O Si O O Si O Si O Si O O O Si Si Hf O O Hf Hf O O O O Hf O O O O O Hf O Hf O O O O Hf O O Hf O Hf O Hf O O O O O O Hf O O O O Hf Hf Hf O Hf O O Hf O O O Hf O Hf O O O Hf Hf O O Hf O Hf O O O Hf O Hf O O O Ga O O O Ge O O Ga Ga O O O O Ga Ga O O Ge Ga", "tags": "001010101101101100101000000111100101010101101000101000101111001110101011212122221212212111121121211212122211222212112122112122122122112111121211111111111111111111111", "positions_angstrom": [[5.346, 7.885, 5.652], [6.791, 5.822, 6.053], [7.289, 0.936, 12.962], [0.037, 2.566, 6.868], [7.255, 5.247, 9.906], [3.437, 4.273, 8.287], [6.535, 6.398, 11.941], [1.665, 0.792, 5.9], [4.223, 9.274, 11.507], [7.203, 1.866, 10.467], [1.586, 2.216, 6.662], [8.947, 6.936, 11.055], [0.336, 8.162, 12.311], [2.336, 8.826, 7.399], [8.243, 1.344, 9.342], [1.692, 3.419, 10.027], [7.77, 0.373, 6.501], [4.191, 5.452, 6.029], [7.421, 3.717, 12.416], [1.474, 7.513, 7.875], [5.268, 2.26, 12.286], [8.383, 5.905, 6.322], [7.542, 0.557, 8.097], [5.347, 9.317, 7.849], [9.937, 8.491, 6.112], [5.214, 8.133, 8.964], [2.143, 9.734, 6.038], [0.845, 5.324, 11.747], [5.455, 9.358, 12.532], [4.222, 8.293, 10.206], [1.182, 1.408, 12.036], [5.153, 6.782, 8.048], [8.458, 3.424, 8.188], [4.154, 0.235, 10.853], [2.932, 2.97, 9.102], [8.044, 9.011, 12.368], [5.375, 6.476, 6.451], [2.694, 9.436, 14.944], [8.534, 5.994, 7.948], [2.835, 8.928, 12.269], [9.028, 3.075, 6.69], [1.129, 0.279, 13.423], [9.81, 4.491, 9.955], [8.937, 9.77, 6.202], [9.446, 8.226, 14.828], [9.098, 7.178, 5.576], [3.725, 9.862, 5.597], [1.899, 6.135, 7.096], [9.741, 1.293, 9.572], [8.52, 4.809, 9.058], [6.908, 9.822, 13.146], [2.922, 4.879, 6.856], [5.168, 9.394, 6.22], [10.449, 7.977, 7.567], [1.905, 0.338, 15.006], [0.84, 8.941, 5.334], [6.689, 7.92, 9.726], [0.189, 2.671, 11.956], [1.048, 0.064, 11.119], [0.501, 3.976, 10.951], [6.382, 10.398, 5.787], [2.355, 1.893, 8.049], [1.319, 9.431, 12.272], [4.18, 2.557, 9.978], [6.874, 2.228, 12.05], [8.192, 1.866, 5.993], [4.086, 1.75, 11.357], [2.261, 3.598, 6.065], [1.428, 7.257, 9.48], [8.988, 4.465, 5.838], [6.873, 5.186, 12.994], [7.364, 6.743, 10.608], [3.853, 2.18, 23.056], [3.226, 6.73, 15.307], [2.564, 3.933, 23.426], [5.811, 7.412, 17.838], [1.188, 3.932, 21.956], [0.065, 9.182, 21.66], [7.845, 5.675, 21.466], [7.84, 9.177, 21.465], [6.471, 0.851, 19.841], [3.85, 9.18, 23.057], [6.883, 5.373, 17.81], [5.318, 5.681, 21.658], [5.004, 7.43, 23.477], [6.663, 3.928, 19.84], [2.592, 9.18, 21.474], [5.307, 3.974, 18.161], [6.071, 6.586, 15.874], [0.19, 3.954, 18.23], [7.754, 3.627, 15.576], [7.81, 7.429, 23.418], [9.009, 0.382, 19.42], [3.907, 0.26, 19.283], [1.187, 7.433, 21.958], [1.515, 7.49, 19.881], [2.559, 0.43, 23.428], [2.84, 9.065, 19.38], [4.394, 5.807, 17.945], [3.855, 5.68, 23.054], [10.043, 9.058, 18.042], [6.439, 3.932, 21.951], [5.777, 1.104, 15.916], [10.25, 7.433, 23.481], [5.006, 3.931, 23.479], [2.562, 7.433, 23.43], [0.765, 0.332, 16.081], [1.446, 3.887, 19.85], [9.098, 9.18, 23.049], [2.595, 5.684, 21.473], [0.068, 2.182, 21.66], [5.314, 9.182, 21.661], [3.886, 3.918, 19.56], [9.1, 2.181, 23.05], [-0.004, 0.604, 17.904], [5.534, 0.496, 18.102], [5.001, 0.431, 23.481], [2.727, 2.135, 19.309], [7.808, 0.433, 23.414], [10.248, 0.431, 23.478], [7.92, 5.54, 15.997], [7.903, 7.791, 17.009], [7.811, 3.934, 23.427], [6.856, 7.271, 19.71], [6.431, 0.432, 21.949], [7.842, 2.189, 21.466], [8.349, 8.921, 19.284], [0.071, 5.683, 21.665], [10.253, 3.93, 23.48], [4.642, 3.98, 16.107], [1.185, 0.432, 21.956], [9.1, 5.679, 23.052], [9.378, 2.33, 17.74], [9.413, 7.129, 19.46], [6.434, 7.432, 21.948], [1.367, 0.394, 19.618], [2.918, 5.785, 19.37], [8.525, 0.25, 16.419], [1.358, 5.725, 18.026], [2.593, 2.178, 21.474], [8.138, 5.578, 19.392], [5.316, 2.182, 21.661], [8.051, 2.199, 19.413], [9.291, 3.933, 19.697], [4.101, 7.596, 19.518], [6.748, 2.306, 17.838], [4.67, 5.611, 15.207], [6.89, 9.374, 14.7], [8.138, 5.937, 13.833], [2.011, 8.385, 17.522], [3.126, 8.235, 16.137], [9.386, 5.332, 17.357], [5.499, 4.932, 13.736], [7.525, 1.896, 16.137], [8.964, 7.661, 13.135], [2.682, 1.968, 12.125], [6.616, 9.344, 18.306], [2.858, 1.617, 14.948], [1.395, 2.321, 17.833], [0.423, 7.391, 18.297], [0.344, 6.848, 10.871], [4.518, 8.858, 17.042], [4.144, 2.156, 17.761], [8.248, 9.079, 15.802], [4.311, 2.216, 15.814]]}, "run_times": ["melt and quench of 2 cells with the learned potential PET-MAD, 64 runs (165 atoms): 2,608 to 5,691 s each on 4 vCPUs (AMD EPYC, Intel Xeon).", "r²SCAN relaxation, 128 runs (165 atoms): 103 to 816 s each on 16 vCPUs (AMD EPYC, Intel Xeon).", "HSE06 single point, 4 runs (165 atoms): 396 to 759 s each on 16 vCPUs (AMD EPYC)."]}